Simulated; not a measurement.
{"formula": "KMo5O13", "space_group": "P2_1", "property": "magnetic ordering temperature, exchange couplings and magnons", "method": {"name": "r²SCAN+U (U = 2.7 eV on Mo) fit to collinear orders' energies, with a classical Monte Carlo", "program": "The DFT code and UppASD 6.0.2", "known_error": "On oxides and fluorides with a U it was mostly too low, and came within a quarter of the measured ordering temperature for 7 of 9 in our first test but only 1 of 11 in a second, where it gave 0.1 to 2 times the measured one, and it was far too high for a ferromagnetic iodide."}, "notes": ["The Curie–Weiss temperature is much rougher than an ordering temperature, and can have the wrong sign where couplings compete.", "With a U the couplings and magnons may still be too strong. Classical spins order too low, which can hide that in the temperature.", "An element's sites are numbered as they come in the structure.", "The remaining notes are on the crystal's structure and ground state.", "The gap in r²SCAN+U may be too narrow, but a U on Mo or W can also open a gap in a crystal that is really a metal.", "r²SCAN+U can choose the wrong magnetic order, or give one to a crystal that really has none.", "With a U, an order of the d orbitals can distort a crystal far more than it really does."], "caution": "Some of these results are doubtful; see the notes after them.", "structure": {"cell": {"a": 5.576, "b": 16.884, "c": 5.611, "beta": 107.46}, "sites": [["K", "2a", 0.1301, 0, 0.3578], ["Mo", "2a", 0.014, 0.7497, 0.4846], ["Mo", "2a", 0.2262, 0.3818, 0.2715], ["Mo", "2a", 0.2422, 0.6055, 0.2632], ["Mo", "2a", 0.3752, 0.18, 0.1215], ["Mo", "2a", 0.3959, 0.8216, 0.1076], ["O", "2a", 0.0001, 0.3588, 0.4915], ["O", "2a", 0.0179, 0.6407, 0.4837], ["O", "2a", 0.0694, 0.1189, 0.9936], ["O", "2a", 0.0701, 0.878, 0.9923], ["O", "2a", 0.2036, 0.5, 0.2923], ["O", "2a", 0.2159, 0.2596, 0.2846], ["O", "2a", 0.2346, 0.741, 0.2643], ["O", "2a", 0.2991, 0.2514, 0.8105], ["O", "2a", 0.3159, 0.7499, 0.7991], ["O", "2a", 0.4298, 0.6105, 0.0523], ["O", "2a", 0.4481, 0.3885, 0.0577], ["O", "2a", 0.4889, 0.3781, 0.5715], ["O", "2a", 0.4967, 0.6184, 0.5549]], "relaxed_in": "r²SCAN+U (U = 2.7 eV on Mo)", "starting_structure": "a measured one from the Crystallography Open Database"}, "values": {"curie_temperature_K": null}, "ground_state": {"method": "r²SCAN+U", "program": "dft", "energy_above_hull_meV_per_atom": 49, "magnetic_order": "ferromagnetic"}, "notes_on_the_results": {"notes": ["The fit is too poor for any of the figures below to be given as a value. Such a misfit comes from couplings of more than two spins, from orbitals that are filled differently in different orders, or from longer couplings than could be fitted.", "The couplings are from the energies of collinear orders, with the relaxed crystal held. 81 runs were made, in cells of up to 152 atoms, of which 10 are left out, for moments that changed their sizes or directions. The k-meshes have 12 to 20 points.", "They are fitted to E = −Σ J e·e over pairs of unit vectors, so a positive J favours parallel spins. There are 8 couplings, out to 6.1 Å, which take in those of longer bonds. Of the couplings, 2 are too small to tell from none, and taken as none. The fit has no separate term for 22 bonds within that reach, the shortest at 3.65 Å, so their couplings are either missing or taken in by others. The fit misses the energies by 4.8 meV per spin, where those energies span 53 meV per spin. The spins are Mo1 1.0, Mo2 1.0, Mo4 2.0 and Mo5 1.0 μB, by the orders' net moments.", "The chief couplings in meV, each with the first atom's number of such neighbours: Mo1–Mo2 +6.3 (1 at 3.12 Å); Mo4–Mo5 +11.5 (1 at 3.16 Å); Mo2–Mo5 +22.2 (1 at 3.56 Å), +19.3 (2 at 3.63 Å); Mo1–Mo5 +16.0 (1 at 3.63 Å).", "All of one atom's couplings add up to: Mo1 +22.3, Mo2 +67.2, Mo4 +11.5, Mo5 +88.3 meV.", "In the model this order is stable against every small turn, so no spiral, canting or other order lies lower.", "In a classical Monte Carlo (UppASD) it orders at 87 K, against 254 K in mean field. In one direction its order has next to no stiffness, since its layers or chains are hardly coupled or since couplings cancel, and a lone layer or chain of such spins never quite orders. So the Monte Carlo's figure is only an estimate: the temperature at which the order spreads across the finite sample that was simulated, or across one of its layers. Whether and where the real crystal orders would depend on its anisotropy and on quantum fluctuations, which are left out. The Curie–Weiss temperature is +117 K for these classical spins.", "Magnons, by UppASD's linear spin-wave theory without anisotropy: their band is 281 meV wide, and some spins twist almost freely, at least in one direction, so no stiffness is given for the long waves.", "With the same couplings, quantum spins that all had one S would have mean-field and Curie–Weiss temperatures (S + 1)/S times as large as these classical ones. But the model's moments differ in size, and if the real spins do too, no such factor holds.", "The remaining notes are on the crystal's structure and ground state.", "The crystal's relaxation began in space group Cmcm with 38 atoms in the primitive cell, and didn't keep that symmetry.", "The gap depends on the magnetic order: on the k-points of the final runs in r²SCAN+U, an order with opposed spins at +18.0 meV per magnetic atom has a gap about 0.5 eV wider than the given order's.", "A U works against bonds between atoms of Mo or W, and favours moments in their place. In this crystal, atoms of Mo or W have moments, and their polyhedra share edges or faces. Not all such neighbours really bond. But if these do, their moments, their couplings and the gap may be false, and a form with shorter bonds may be more stable. An oxide may also seem much more stable than it is: of 36 with such moments, the U lowered the energy above the hull in 28, and by over 100 meV per atom in 11."]}, "run_times": {"this_property": ["r²SCAN+U single point, 81 runs (spin-polarised): from 68 s (76 atoms, 20 k-points) to 8.9 min (152 atoms, 12 k-points) on 16 vCPUs, summing to 4.6 h.", "UppASD, classical Heisenberg Monte Carlo temperature scan with the model's ground state and spin waves (16 spins and 24 couplings per cell, supercells of some thousands of spins): 42 s on 16 vCPUs (AMD EPYC).", "Together these used 73 vCPU-hours."]}}